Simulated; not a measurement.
{"formula": "LaPdTl", "space_group": "P-62m", "property": "surface energy and work function", "of": {"face": "(1 1 -2 1)", "terminations": ["half a plane of PdTl, with La at 0.50 Å beneath it as cut", "half a plane of PdTl, with 2 Pd at 1.44 Å beneath it as cut"]}, "method": {"name": "r²SCAN on a slab", "program": "dft", "known_error": "In our r²SCAN tests, work functions were 0.2 eV too low on average and up to 0.7 (37 faces of 16 crystals), and five elements' mean surface energies within 21% of measurement; compounds' are untested."}, "notes": ["The surface stress is rough: in our test on one face of a metal, it went from 0.8 to 1.9 N/m with the mesh and the thickness.", "The cut leaves half of one plane on each side, and a face that ends in a whole plane can have very different values.", "The cut breaks 12.8 La–Tl (3.34 to 3.49 Å), 9.6 La–Pd (3.14 to 3.26 Å), 7.7 Pd–Tl (2.87 to 3.01 Å), 3.8 La–La (4.02 Å) and 1.3 Tl–Tl (3.55 Å) bonds per nm², for the two new faces together.", "The slab's two sides differ, so its energy and stress are their means, and any pair of numbers is in the order of the terminations.", "The slab is bare and stoichiometric. A learned potential (PET-OMat) chose its cut and starting positions, from which r²SCAN relaxed it, with its middle held. A reconstruction may have been missed, and no other thickness was tried.", "The values leave out spin–orbit coupling."], "structure": {"cell": {"a": 7.977, "c": 4.021}, "sites": [["La", "3f", 0.409, 0, 0], ["Pd", "1a", 0, 0, 0], ["Pd", "2d", "1/3", "2/3", 0.5], ["Tl", "3g", 0.7428, 0, 0.5]], "relaxed_in": "r²SCAN", "starting_structure": "a measured one from the Crystallography Open Database", "slab": {"atoms": 72, "thickness_A": 11.3, "surface_cell": {"a": 8.93, "b": 17.87, "gamma": 78.7}}}, "values": {"mean_surface_energy_J_per_m2": 0.94, "work_function_eV": [3.39, 3.46], "mean_tensile_surface_stress_averaged_over_directions_N_per_m": 0.9, "outer_atoms_move_out_from_slab_middle_A": [{"Pd": -0.3, "Tl": -0.02}, {"Pd": -0.31, "Tl": 0.05}]}, "ground_state": {"method": "r²SCAN", "program": "dft", "energy_above_hull_meV_per_atom": 0, "magnetic_order": "none"}, "notes_on_the_results": {"notes": ["Another cut of this face gives 0.89 J/m², as the mean of its two sides."]}, "run_times": {"this_property": ["The learned potential PET-OMat, first guess at the structure, which DFT may not use (9 atoms): 13 s on 4 vCPUs (AMD EPYC).", "The learned potential PET-OMat, screening and relaxations of candidate slabs, 3 runs (at most 112 atoms): from 44 s (1 face) to 3.5 min (10 faces) on 16 vCPUs (AMD EPYC), summing to 5.0 min.", "r²SCAN relaxation in a fixed cell, 5 runs (cell with vacuum): from 36 s (18 atoms, 45 k-points, 5 steps) to 8.7 min (72 atoms, 15 k-points, 6 steps) on 16 vCPUs (AMD EPYC), summing to 14 min.", "r²SCAN single point, 7 runs: from 26 s (27 atoms, 49 k-points, cell with vacuum) to 7.0 min (72 atoms, 28 k-points, cell with vacuum) on 16 vCPUs (AMD EPYC), summing to 16 min.", "r²SCAN single point, 3 runs (9 atoms): from 44 s (833 k-points) to 2.6 min (1,127 k-points) on 4 vCPUs (AMD EPYC), summing to 5.7 min.", "Together these used 9.6 vCPU-hours.", "These runs were for 5 cuts of its faces together."]}}